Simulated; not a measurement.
{"material": "amorphous Ga₃₂Sn₃₀Zn₂₁Zr₁₇ oxide", "family": "amorphous oxide semiconductors", "design": {"base": "Ga", "second": "Zn", "second_percent": 21, "third": "Zr", "third_percent": 17, "fourth": "Sn", "fourth_percent": 30}, "nominal_atomic_percent": {"Ga": 12.17, "O": 61.98, "Sn": 11.41, "Zn": 7.98, "Zr": 6.46}, "method": "One cell of this glass, which learned potentials quenched from the melt and DFT then relaxed. One cell's values scatter about the glass's. Springs kept the hot anions from pairing. So fast a quench leaves more disorder than a real glass has, and the composition may really crystallise or unmix. VASP then calculated the cells in r²SCAN+rVV10 at one k-point, without spin. A cell counts as relaxed if no force is over 0.15 eV/Å. A learned potential proposes how the ions follow a strain or a field, and directions in which it slides are pinned. That can leave one cell's modulus a fifth too high. The moduli are Voigt's averages, an upper bound. Neighbours are counted within 1.32 times the cation's usual distance to its three nearest anions, and their means are over the cations. The mean bond length averages each kind of bond's median. The formation energy is from the elements' crystals and molecules, whose runs had their own cutoff and k-meshes, with no correction. The electrons' responses are plain r²SCAN's. ε∞ is from our DFT code, by perturbation theory on a 3×3×3 mesh, with the cells as VASP had relaxed them. The ions' part of κ is VASP's, with Born charges from a finite field at one k-point. The spectrum is VASP's, of independent electrons on a 3×3×3 mesh, with the empty bands raised by HSE06's shift. Tauc's line is fitted where α is 30,000 to 200,000 per cm, and no gap is given where it ends well below the cells' lowest transitions. The index is at 633 nm, from our DFT code's ε∞, with that spectrum's dispersion.", "check_against_measurements": {"summary": "Against measurements on dense films and bulk glasses of oxides and oxynitrides, this method's mean error, and its root-mean-square error in a change, were: density 1% low and 5% (45 cases); Young's modulus 18% low and 21% (29 cases); index 1% high and 3% (34 cases); dielectric constant κ 3% low and 37% (76 cases); Tauc gap 13% low and 23% (31 cases, and 1 with no value). Over amorphous materials of all sorts, they were 1% high and 2% for 50 bond lengths, and 1% high and 13% for 53 coordination numbers. No formation energy or thermal conductivity was compared. Those cases had ε∞ from VASP's finite field at one k-point, so the index and κ with our DFT code's ε∞ haven't been compared with measurements.", "properties": {"density": {"bar": "met", "least_change_taken_as_resolved": "12%"}, "Young's modulus": {"bar": "missed, with an error in a change of 21% (23% among films), against a bar of 11% and 64% for predicting no change", "least_change_taken_as_resolved": "26%"}, "refractive index": {"bar": "missed, with an error in a change of 4.1% among films, against a bar of 3.5% and 19% for predicting no change", "least_change_taken_as_resolved": "7%"}, "dielectric constant κ": {"bar": "missed, with an error in a change of 37% (45% among films), against a bar of 15% and 90% for predicting no change", "least_change_taken_as_resolved": "57%"}, "mean bond length": {"bar": "missed, with an error in a change of 2.7% among films, against a bar of 2% and 22% for predicting no change", "least_change_taken_as_resolved": "4%"}, "mean coordination number": {"bar": "missed, with an error in a change of 13% (15% among films), against a bar of 10% and 69% for predicting no change", "least_change_taken_as_resolved": "17%"}}}, "atoms_in_the_cell": {"Ga": 12, "O": 60, "Sn": 11, "Zn": 8, "Zr": 6}, "density_g_per_cm3": 5.976, "youngs_modulus_gpa": 138.169, "mean_coordination": 5.351, "mean_bond_length_angstrom": 2.024, "formation_energy_ev_per_atom": -2.171, "static_dielectric_constant": 16.669, "refractive_index": 2.084, "bulk_modulus_gpa": 133.296, "shear_modulus_gpa": 52.051, "electronic_dielectric_constant": 4.187, "hse06_gap_between_levels_at_gamma_ev": 3.053, "failures": [], "structure_from_the_learned_potential": {"cubic_cell_side_angstrom": 10.526, "positions_angstrom": {"Ga": [[5.454, 3.305, 3.699], [0.911, 9.054, 10.415], [2.972, 10.188, 7.88], [3.867, 9.205, 1.916], [6.669, 7.627, 0.823], [4.485, 6.24, 2.507], [6.707, 0.576, 2.639], [6.821, 4.255, 0.899], [9.85, 7.563, 8.002], [10.219, 3.804, 8.756], [6.935, 0.37, 10.163], [9.218, 1.868, 0.34]], "O": [[4.021, 4.233, 7.184], [2.897, 3.276, 1.856], [9.052, 2.658, 4.462], [3.394, 1.495, 7.728], [3.988, 7.869, 3.326], [2.43, 8.52, 0.834], [10.266, 9.2, 7.199], [1.465, 3.99, 8.261], [6.689, 4.35, 4.578], [1.768, 4.484, 5.671], [8.921, 5.261, 5.378], [10.474, 9.958, 1.218], [1.448, 10.218, 8.994], [0.731, 4.825, 3.342], [7.717, 10.042, 3.77], [4.187, 4.912, 3.893], [4.88, 7.769, 1.011], [5.686, 2.994, 1.819], [2.873, 5.939, 1.665], [6.676, 4.53, 7.142], [5.533, 6.699, 8.849], [8.622, 0.509, 6.266], [2.667, 10.18, 3.056], [10.394, 7.366, 1.843], [6.17, 5.619, 2.119], [6.346, 2.019, 6.722], [7.774, 0.85, 1.2], [0.092, 2.064, 9.481], [7.955, 7.409, 7.865], [5.478, 1.391, 9.752], [2.519, 0.888, 0.714], [6.042, 6.957, 4.931], [6.846, 9.065, 10.058], [4.206, 9.089, 8.682], [3.679, 6.845, 6.436], [2.739, 6.08, 9.35], [10.382, 7.669, 9.779], [0.09, 10.151, 3.944], [5.099, 0.142, 1.711], [10.311, 2.101, 1.834], [6.435, 1.745, 4.002], [9.292, 5.38, 8.902], [0.834, 1.226, 6.549], [0.534, 4.577, 0.23], [1.428, 7.485, 4.423], [3.921, 2.541, 4.602], [9.256, 7.487, 4.355], [9.223, 2.883, 7.456], [2.734, 9.698, 6.047], [6.129, 4.131, 9.655], [6.008, 9.277, 6.546], [4.898, 10.211, 4.602], [8.548, 0.704, 9.335], [8.747, 5.212, 2.392], [3.522, 3.115, 9.87], [0.61, 6.571, 6.966], [7.629, 7.866, 2.334], [1.566, 1.882, 3.983], [7.637, 6.26, 0.08], [8.476, 3.585, 0.384]], "Sn": [[9.892, 0.689, 7.832], [4.257, 1.905, 0.878], [1.124, 0.713, 2.269], [7.26, 5.611, 8.7], [0.229, 5.98, 5.0], [3.171, 0.685, 4.714], [2.431, 3.83, 3.784], [8.015, 3.483, 5.958], [2.436, 5.585, 7.404], [2.485, 4.617, 0.232], [6.171, 8.441, 8.278]], "Zn": [[10.145, 1.223, 4.969], [3.746, 7.597, 9.919], [1.976, 2.741, 6.851], [5.171, 5.309, 5.858], [1.709, 7.313, 2.48], [0.802, 8.994, 5.558], [9.698, 3.601, 2.906], [1.988, 1.668, 9.506]], "Zr": [[5.186, 2.926, 8.182], [4.528, 8.234, 5.256], [9.652, 5.94, 0.615], [6.819, 0.369, 5.518], [7.652, 6.193, 3.818], [9.327, 8.875, 2.898]]}}, "structure_relaxed_by_dft": {"cubic_cell_side_angstrom": 10.506, "positions_angstrom": {"Ga": [[5.451, 3.305, 3.695], [0.889, 9.04, 10.394], [2.957, 10.165, 7.866], [3.86, 9.198, 1.909], [6.641, 7.582, 0.845], [4.46, 6.24, 2.511], [6.692, 0.573, 2.65], [6.864, 4.269, 0.912], [9.812, 7.501, 7.987], [10.19, 3.797, 8.78], [6.92, 0.356, 10.151], [9.213, 1.836, 0.332]], "O": [[4.013, 4.23, 7.164], [2.897, 3.264, 1.854], [9.061, 2.664, 4.459], [3.377, 1.495, 7.721], [3.968, 7.867, 3.329], [2.405, 8.515, 0.842], [10.233, 9.152, 7.187], [1.463, 3.972, 8.247], [6.696, 4.349, 4.558], [1.756, 4.471, 5.653], [8.906, 5.259, 5.377], [10.435, 9.959, 1.212], [1.42, 10.189, 8.965], [0.728, 4.834, 3.315], [7.72, 10.026, 3.78], [4.174, 4.911, 3.892], [4.851, 7.771, 1.004], [5.692, 3.009, 1.814], [2.856, 5.922, 1.655], [6.658, 4.51, 7.124], [5.504, 6.669, 8.837], [8.625, 0.511, 6.261], [2.675, 10.187, 3.047], [10.361, 7.351, 1.84], [6.151, 5.654, 2.101], [6.34, 2.002, 6.731], [7.768, 0.846, 1.208], [0.105, 2.027, 9.455], [7.91, 7.401, 7.836], [5.462, 1.384, 9.732], [2.523, 0.893, 0.699], [6.028, 6.945, 4.918], [6.836, 9.027, 10.053], [4.19, 9.081, 8.693], [3.669, 6.852, 6.45], [2.713, 6.073, 9.336], [10.348, 7.643, 9.769], [0.107, 10.119, 3.935], [5.091, 0.157, 1.711], [10.308, 2.112, 1.824], [6.441, 1.75, 4.016], [9.285, 5.414, 8.843], [0.846, 1.197, 6.531], [0.519, 4.554, 0.197], [1.447, 7.466, 4.416], [3.917, 2.536, 4.591], [9.256, 7.461, 4.334], [9.214, 2.886, 7.453], [2.739, 9.667, 6.036], [6.126, 4.122, 9.645], [5.977, 9.261, 6.551], [4.89, 10.2, 4.589], [8.534, 0.668, 9.312], [8.677, 5.167, 2.347], [3.539, 3.128, 9.851], [0.627, 6.56, 6.949], [7.605, 7.867, 2.347], [1.558, 1.887, 3.978], [7.628, 6.233, 0.075], [8.489, 3.564, 0.299]], "Sn": [[9.899, 0.653, 7.829], [4.262, 1.912, 0.871], [1.133, 0.722, 2.255], [7.242, 5.597, 8.672], [0.235, 5.973, 4.988], [3.161, 0.689, 4.72], [2.42, 3.825, 3.775], [8.017, 3.473, 5.952], [2.434, 5.569, 7.394], [2.473, 4.603, 0.224], [6.137, 8.418, 8.28]], "Zn": [[10.127, 1.208, 4.955], [3.712, 7.586, 9.908], [1.95, 2.735, 6.825], [5.162, 5.303, 5.845], [1.697, 7.304, 2.476], [0.802, 8.966, 5.559], [9.677, 3.599, 2.895], [2.01, 1.675, 9.463]], "Zr": [[5.189, 2.932, 8.173], [4.508, 8.226, 5.255], [9.64, 5.942, 0.595], [6.815, 0.363, 5.531], [7.634, 6.19, 3.821], [9.309, 8.879, 2.888]]}}, "run_times": ["r²SCAN response to a field in our DFT code, 4 runs (97 to 100 atoms): 28 to 34 s each on one H100."]}